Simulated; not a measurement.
{"series": "a proton's hop in amorphous InGaZnO₄, towards the channel's middle, in a stack of amorphous Al₂O₃ on amorphous InGaZnO₄, by its depth at interface 1, amorphous InGaZnO₄ under amorphous Al₂O₃", "what_changes": "its depth, and with it the local bonds and strain, which differ from site to site", "about": "These values are gathered from the members' own records, and the series may have further members that aren't given here. A pair of members is compared in the methods that have both. The methods disagree on it if two put it in opposite orders, each by more than any stated margin, and it's otherwise too close to tell if one is within that margin. Signs are counted likewise. A percentage is null where the mean size is within the margin. Agreement between methods doesn't show that they're right.", "quantities": [{"quantity": "the barrier from the start, in eV", "methods_and_checks": ["Plane-wave PAW DFT, with waves that fade out about a cutoff of 510 eV and end at 561, the one k-point (¼, ¼, ¼) and 0.01 eV of Gaussian smearing. A learned potential proposed each route, and r²SCAN and HSE06 each relaxed its ends and its elastic band, unless a member's note says otherwise. The other hybrids are single points on HSE06's path, and the other functionals on r²SCAN's. Each member has its own lowest route, so the partner atoms can differ, as well as what the series changes. A route has a start and an end. Each is this route's own local minimum, with the reactants or the products side by side, and their lowest form can lie well under it. Against 10 measured activation energies of H₂'s reaction with dangling bonds and of the H's loss, with zero-point terms, HSE06 was 0.35 eV off on average (16% of their size). That missed our marks, but beat predicting no change between like cases. The others' mean misses were: HISS 0.36 eV (17%), r²SCAN 0.39 eV (18%). At the Si and Ge of a channel, its barriers counted from H₂ in the gas were on average 0.33 eV too low (21%), and its energies to free an H atom 0.48 eV too high (18%). Some of the measured barriers count from H₂ dissolved in the oxide, which could move that first error by 0.1 eV (6%) either way. Those are all in Si, SiGe, SiC or SiO₂, and no other material's, passivant's or step's energy was checked."], "members": [{"member": "at a depth of 0.2 Å (O216, which was bonded to one Al, one Ga and one Zn)", "note": "The two paths differ in whether Ga3–O266, O82–Al176 and O82–Al149 change, so some of the functionals' spread may come from that.", "HSE06": 0.11, "HISS": 0.13, "r²SCAN": 0.11}, {"member": "at a depth of 1.5 Å (O117, which was bonded to two In and one Ga)", "HSE06": 0.64, "HISS": 0.63, "r²SCAN": 0.73}, {"member": "at a depth of 2.4 Å (O74, which was bonded to two Ga and one Zn)", "note": "In HSE06 and r²SCAN an atom over 5 Å away moves by over 0.4 Å between the ends, so the energies may include a change in the stack itself. In r²SCAN the program warned that an end may lie above its minimum, which would make the barrier from it too low. In r²SCAN another route's end, with the products placed otherwise, lies 0.18 eV under this one's, so the barrier from there is that much higher.", "HSE06": 0.21, "HISS": 0.26, "r²SCAN": 0.16}, {"member": "at a depth of 3.8 Å (O85, which was bonded to three Ga)", "note": "In r²SCAN another route's start, with the reactants placed otherwise, lies 0.33 eV under this one's, so the barrier from there is that much higher.", "HSE06": 0.51, "HISS": 0.57, "r²SCAN": 0.45}], "agreement": {"margin": 0.05, "all methods": {"on_each_member's_sign": {"agree": 4, "disagree": 0}, "on_each_pair's_order": {"agree": 5, "disagree": 0, "too_close_to_tell": 1}}, "HISS against HSE06": {"on_each_member's_sign": {"agree": 4, "disagree": 0}, "on_each_pair's_order": {"agree": 6, "disagree": 0}, "mean_difference": 0.03, "mean_absolute_difference_as_percent_of_the_mean_size": 9.5, "mean_absolute_difference_in_changes_between_members_as_percent_of_their_mean_size": 12.7}, "r²SCAN against HSE06": {"on_each_member's_sign": {"agree": 4, "disagree": 0}, "on_each_pair's_order": {"agree": 5, "disagree": 0, "too_close_to_tell": 1}, "mean_difference": -0.005, "mean_absolute_difference_as_percent_of_the_mean_size": 13.6, "mean_absolute_difference_in_changes_between_members_as_percent_of_their_mean_size": 26.5}}}, {"quantity": "the reverse barrier, in eV", "methods_and_checks": ["Plane-wave PAW DFT, with waves that fade out about a cutoff of 510 eV and end at 561, the one k-point (¼, ¼, ¼) and 0.01 eV of Gaussian smearing. A learned potential proposed each route, and r²SCAN and HSE06 each relaxed its ends and its elastic band, unless a member's note says otherwise. The other hybrids are single points on HSE06's path, and the other functionals on r²SCAN's. Each member has its own lowest route, so the partner atoms can differ, as well as what the series changes. A route has a start and an end. Each is this route's own local minimum, with the reactants or the products side by side, and their lowest form can lie well under it. Against 10 measured activation energies of H₂'s reaction with dangling bonds and of the H's loss, with zero-point terms, HSE06 was 0.35 eV off on average (16% of their size). That missed our marks, but beat predicting no change between like cases. The others' mean misses were: HISS 0.36 eV (17%), r²SCAN 0.39 eV (18%). At the Si and Ge of a channel, its barriers counted from H₂ in the gas were on average 0.33 eV too low (21%), and its energies to free an H atom 0.48 eV too high (18%). Some of the measured barriers count from H₂ dissolved in the oxide, which could move that first error by 0.1 eV (6%) either way. Those are all in Si, SiGe, SiC or SiO₂, and no other material's, passivant's or step's energy was checked."], "members": [{"member": "at a depth of 0.2 Å (O216, which was bonded to one Al, one Ga and one Zn)", "note": "The two paths differ in whether Ga3–O266, O82–Al176 and O82–Al149 change, so some of the functionals' spread may come from that.", "HSE06": 0.34, "HISS": 0.39, "r²SCAN": 0.32}, {"member": "at a depth of 1.5 Å (O117, which was bonded to two In and one Ga)", "HSE06": 0.21, "HISS": 0.15, "r²SCAN": 0.32}, {"member": "at a depth of 2.4 Å (O74, which was bonded to two Ga and one Zn)", "note": "In HSE06 and r²SCAN an atom over 5 Å away moves by over 0.4 Å between the ends, so the energies may include a change in the stack itself. In r²SCAN the program warned that an end may lie above its minimum, which would make the barrier from it too low. In r²SCAN another route's end, with the products placed otherwise, lies 0.18 eV under this one's, so the barrier from there is that much higher.", "HSE06": 0.28, "HISS": 0.29, "r²SCAN": 0.19}, {"member": "at a depth of 3.8 Å (O85, which was bonded to three Ga)", "note": "In r²SCAN another route's start, with the reactants placed otherwise, lies 0.33 eV under this one's, so the barrier from there is that much higher.", "HSE06": 1.16, "HISS": 1.16, "r²SCAN": 1.22}], "agreement": {"margin": 0.05, "all methods": {"on_each_member's_sign": {"agree": 4, "disagree": 0}, "on_each_pair's_order": {"agree": 4, "disagree": 1, "too_close_to_tell": 1}}, "HISS against HSE06": {"on_each_member's_sign": {"agree": 4, "disagree": 0}, "on_each_pair's_order": {"agree": 6, "disagree": 0}, "mean_difference": 0.0, "mean_absolute_difference_as_percent_of_the_mean_size": 6.0, "mean_absolute_difference_in_changes_between_members_as_percent_of_their_mean_size": 11.7}, "r²SCAN against HSE06": {"on_each_member's_sign": {"agree": 4, "disagree": 0}, "on_each_pair's_order": {"agree": 4, "disagree": 1, "too_close_to_tell": 1}, "mean_difference": 0.015, "mean_absolute_difference_as_percent_of_the_mean_size": 14.1, "mean_absolute_difference_in_changes_between_members_as_percent_of_their_mean_size": 23.4}}}, {"quantity": "the reaction energy, in eV", "methods_and_checks": ["Plane-wave PAW DFT, with waves that fade out about a cutoff of 510 eV and end at 561, the one k-point (¼, ¼, ¼) and 0.01 eV of Gaussian smearing. A learned potential proposed each route, and r²SCAN and HSE06 each relaxed its ends and its elastic band, unless a member's note says otherwise. The other hybrids are single points on HSE06's path, and the other functionals on r²SCAN's. Each member has its own lowest route, so the partner atoms can differ, as well as what the series changes. A route has a start and an end. Each is this route's own local minimum, with the reactants or the products side by side, and their lowest form can lie well under it. Against 10 measured activation energies of H₂'s reaction with dangling bonds and of the H's loss, with zero-point terms, HSE06 was 0.35 eV off on average (16% of their size). That missed our marks, but beat predicting no change between like cases. The others' mean misses were: HISS 0.36 eV (17%), r²SCAN 0.39 eV (18%). At the Si and Ge of a channel, its barriers counted from H₂ in the gas were on average 0.33 eV too low (21%), and its energies to free an H atom 0.48 eV too high (18%). Some of the measured barriers count from H₂ dissolved in the oxide, which could move that first error by 0.1 eV (6%) either way. Those are all in Si, SiGe, SiC or SiO₂, and no other material's, passivant's or step's energy was checked."], "members": [{"member": "at a depth of 0.2 Å (O216, which was bonded to one Al, one Ga and one Zn)", "note": "The two paths differ in whether Ga3–O266, O82–Al176 and O82–Al149 change, so some of the functionals' spread may come from that.", "HSE06": -0.22, "HISS": -0.26, "r²SCAN": -0.21}, {"member": "at a depth of 1.5 Å (O117, which was bonded to two In and one Ga)", "HSE06": 0.43, "HISS": 0.48, "r²SCAN": 0.41}, {"member": "at a depth of 2.4 Å (O74, which was bonded to two Ga and one Zn)", "note": "In HSE06 and r²SCAN an atom over 5 Å away moves by over 0.4 Å between the ends, so the energies may include a change in the stack itself. In r²SCAN the program warned that an end may lie above its minimum, which would make the barrier from it too low. In r²SCAN another route's end, with the products placed otherwise, lies 0.18 eV under this one's, so the barrier from there is that much higher.", "HSE06": -0.07, "HISS": -0.03, "r²SCAN": -0.02}, {"member": "at a depth of 3.8 Å (O85, which was bonded to three Ga)", "note": "In r²SCAN another route's start, with the reactants placed otherwise, lies 0.33 eV under this one's, so the barrier from there is that much higher.", "HSE06": -0.65, "HISS": -0.59, "r²SCAN": -0.77}], "agreement": {"margin": 0.05, "all methods": {"on_each_member's_sign": {"agree": 3, "disagree": 0, "too_close_to_tell": 1}, "on_each_pair's_order": {"agree": 6, "disagree": 0}}, "HISS against HSE06": {"on_each_member's_sign": {"agree": 3, "disagree": 0, "too_close_to_tell": 1}, "on_each_pair's_order": {"agree": 6, "disagree": 0}, "mean_difference": 0.0275, "mean_absolute_difference_as_percent_of_the_mean_size": 13.9, "mean_absolute_difference_in_changes_between_members_as_percent_of_their_mean_size": 9.1}, "r²SCAN against HSE06": {"on_each_member's_sign": {"agree": 3, "disagree": 0, "too_close_to_tell": 1}, "on_each_pair's_order": {"agree": 6, "disagree": 0}, "mean_difference": -0.02, "mean_absolute_difference_as_percent_of_the_mean_size": 14.6, "mean_absolute_difference_in_changes_between_members_as_percent_of_their_mean_size": 15.9}}}]}